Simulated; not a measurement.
{"formula": "CoAl4B2O10", "space_group": "P2_1/c", "property": "effective masses", "method": {"name": "r²SCAN+U without spin–orbit coupling or phonons, as the bare bands' conductivity masses, averaged over each edge's carriers at 300 K", "program": "The DFT code and BoltzTraP2 26.3.1"}, "notes": ["A carrier's mass is the harmonic mean over directions.", "The distance to the next band is the least at one k-point, among the states within 0.1 eV of the edge.", "A density-of-states mass is that of one band with both spins which would hold as many carriers.", "The moments are held in their order, which a real crystal may have lost at 300 K. Another order, even of nearly the same energy, can halve or double a heavy mass.", "Values are capped at 50 mₑ. A heavier mass is only rough, and the interpolation's noise can make it far too light.", "These masses can depend strongly on the U, and with the same U two codes differed by a quarter in one of our tests. Real carriers in such a crystal may hop as small polarons, which are left out.", "Coordinates of k are in the reciprocal axes of the conventional cell.", "The remaining notes are on the crystal's structure and ground state.", "The measured crystal that matches it was made under high pressure, and may be only metastable at normal pressure.", "In our tests on oxides, the gap in r²SCAN with a U missed measured ones by 0.5 eV on average, and was about as often too wide as too narrow.", "r²SCAN+U can choose the wrong magnetic order, or give one to a crystal that really has none."], "caution": "Some of these results are doubtful; see the notes after them.", "structure": {"cell": {"a": 7.196, "b": 4.361, "c": 9.524, "beta": 108.32}, "sites": [["Co", "2a", 0, 0, 0], ["Al", "4e", 0.2036, 0.0206, 0.3319], ["Al", "4e", 0.425, 0.0048, 0.1087], ["B", "4e", 0.2093, 0.5706, 0.1492], ["O", "4e", 0.0412, 0.7078, 0.1852], ["O", "4e", 0.2127, 0.6985, 0.0046], ["O", "4e", 0.2192, 0.241, 0.156], ["O", "4e", 0.3799, 0.7424, 0.2575], ["O", "4e", 0.3869, 0.215, 0.9386]], "relaxed_in": "r²SCAN+U (U = 2.3 eV on Co)", "starting_structure": "a measured one from the Crystallography Open Database"}, "values": {"electron_mass_mₑ": 26, "electron_masses_by_direction_mₑ": {"at 3° from a": 12, "along b": 42, "at 3° from the normal to the ab plane": "over 50"}, "electron_density_of_states_mass_mₑ": 11, "effective_density_of_conduction_states_at_300_K_per_cm3": 9.2e+20, "conduction_bottom_at": "zone-boundary point k = (0.5, 0, 0)", "distance_to_the_next_conduction_band_of_its_spin_eV": 0.0, "distance_to_the_conduction_bottom_of_the_other_spin_eV": 2.4, "hole_mass_mₑ": 9.5, "hole_masses_by_direction_mₑ": {"along b": 7.8, "at 9° from the normal to the bc plane": 8.8, "at 9° from c": 13}, "hole_density_of_states_mass_mₑ": 7.9, "effective_density_of_valence_states_at_300_K_per_cm3": 5.5e+20, "valence_top_at": "zone-boundary point k = (0.5, 0.5, −0.5)", "distance_to_the_next_valence_band_of_its_spin_eV": 0.0, "distance_to_the_valence_top_of_the_other_spin_eV": 0.27}, "ground_state": {"method": "r²SCAN+U", "program": "dft", "energy_above_hull_meV_per_atom": 14, "magnetic_order": "ferromagnetic", "kind_of_order_is_decided_in_this_method": false}, "notes_on_the_results": {"notes": ["Electrons, whose edge lies at the zone-boundary point k = (0.5, 0, 0): 11.6 mₑ at 3° from a, 42.0 along b and 240 at 3° from the normal to the ab plane, with a harmonic mean of 26.2. Their density-of-states mass, that of one band with both spins which would hold as many carriers as all their valleys do, is 11.0 mₑ. At the edge's own wavevector, the next band of its spin lies 0.03 eV higher. Among the states within 0.1 eV of the edge, that vertical distance falls to zero. The other spin's edge lies about 2.40 eV higher.", "Two bands of one spin meet at the valence top.", "The remaining notes are on the crystal's structure and ground state.", "The magnetic order is undecided, since the lowest states are too close to rank with confidence.", "The gap depends on the order: in r²SCAN+U and on the same k-points, another state, with opposed spins and no net moment, has a gap that is 0.09 eV wider."], "on_the_method": {"known_error": "We have no test on magnets or on bands as narrow as its electrons' and holes', whose masses depend strongly on the functional and the U, and whose real carriers often hop as small polarons."}}, "run_times": {"this_property": ["r²SCAN+U single point with band energies, 4 runs (34 atoms, 150 k-points, spin-polarised): from 28 s (bands at 59 k-points) to 53 s (bands at 320 k-points) on 16 vCPUs (AMD EPYC), summing to 3.0 min.", "BoltzTraP2, band interpolation and Boltzmann transport (34 atoms, 10 bands, 222 irreducible k-points): 5 s on 4 vCPUs (Intel Xeon).", "Together these used 48 vCPU-minutes."]}}